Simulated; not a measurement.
{"material": "amorphous Cu₅₆Ca₃₂B₁₂", "nominal_atomic_percent": {"B": 12.0, "Ca": 32.0, "Cu": 56.0}, "how_its_cells_were_made": "The learned potential PET-MAD-S 1.6 cooled 6 melts of about 100 atoms (starting temperature 2600 to 2800 K) at 70 to 78 K/ps, with its pressure corrected to DFT's, to 45% of their starting temperature, and then to 300 K in a few ps. VASP, in r²SCAN at one k-point, without spin, then relaxed each glass's atoms and volume at 0 K. So fast a quench leaves more disorder than a real glass has, and the composition may really crystallise or unmix.", "cells": 6, "density": {"method": "The volume that VASP's r²SCAN gave after the learned potential's quench.", "known_error": "Against 31 measured amorphous metals it was 3% high on average, and its root-mean-square error in a change was 9%.", "g_per_cm3": 4.51}, "resistivity": {"method": "Calculated by the Kubo–Greenwood formula, in r²SCAN without spin, by our plane-wave PAW DFT code, at 500 eV on a shifted 3×3×3 mesh. The formula's delta function is broadened to a half-width of 0.1 eV at 1/e of its height. The cells' conductivities are averaged over the axes and then over the cells. The structure is VASP's relaxed one, with no thermal motion, so the temperature enters only by the Fermi function. Spin–orbit coupling, localisation beyond the cell, and a real sample's impurities, voids and surfaces are left out.", "known_error": "It narrowly missed our bar on 93 measured amorphous metals with under 40% of Mn, Fe and Co. It was about 10% low on average, and the root-mean-square error of the logarithm was 26% (32% among films), against 53% for one constant. By a split made afterwards, the 71 that are based on transition metals give 21% against 28%, with 83% of clearly different pairs in the right order, where our bar is 85%. All ten that measure over 300 µΩ cm came out at 0.4 to 0.7 of that. Only one of the 93 held nitrogen, and none was a boride or phosphide of an early transition metal.", "numerical_tests": "In tests on other cells, a 4×4×4 mesh moved seven resistivities by −2 to +7%. In PBEsol, 200 atoms moved three glasses' by about 1%, and raised a better conductor's by 19%. Our own sum on VASP's matrix elements agreed within 3% in three cells, in r²SCAN and PBEsol.", "cautions": ["Some of these results are doubtful; see the notes after them."], "at_300_k_microohm_cm": 159.0, "its_standard_error_over_the_cells": 4.0, "by_cell_microohm_cm": {"1": 143.0, "2": 154.0, "3": 164.0, "4": 160.0, "5": 167.0, "6": 165.0}, "at_other_broadenings_microohm_cm": {"0.05 eV": 173.0, "0.2 eV": 156.0, "0.4 eV": 161.0}, "notes_on_the_results": {"cautions": ["In cells 1, 2 and 5, the program found no broadening at which the conductivity is level at 300 K.", "Among the checked alloys that were calculated at 100 to 200 µΩ cm, one constant did as well as this method (22%), so a small difference from another such alloy may not be real."]}}, "thermal_conductivity": {"method": "The electrons' part is from the same Kubo–Greenwood sums, in r²SCAN without spin, by our plane-wave PAW DFT code. The vibrations' part is by the harmonic theory of Allen and Feldman, in r²SCAN without spin, by our plane-wave PAW DFT code. That relaxed the atoms of cells 1 and 2 again, and found the force constants by perturbation theory, at 500 eV and Γ with the levels smeared by 0.2 eV. They were interpolated to 4×4×4 wavevectors, and the theory's delta function was given a standard deviation of 0.5 to 0.51 meV. The structure is frozen at every temperature. Anharmonicity and the long free paths of sound waves are left out.", "known_error": "It failed our check on 17 totals from laboratories, with a root-mean-square error of the logarithm of 44%, against 42% for a guess from one resistivity for all. Without one paper's three Fe–Sn films, whose values are indirect, those are 27 and 39%. By a split made afterwards, the seven non-magnetic ones, all bulk glasses of Zr or Pd, give 9 and 15%, but are too few to judge by. The electrons' part has the resistivity's error. In five non-magnetic glasses the vibrations' part was 0.4 to 0.8 of what the measured total leaves after the Wiedemann–Franz law. Only room temperature was compared.", "total_at_300_k_w_per_m_k": 5.15, "electrons_part_at_300_k_w_per_m_k": 4.67, "their_lorenz_number_v2_per_k2": 2.47e-08, "vibrations_part_at_300_k_w_per_m_k": 0.48, "total_by_temperature_w_per_m_k": {"100 K": 1.93, "150 K": 2.75, "200 K": 3.55, "250 K": 4.35, "300 K": 5.15, "400 K": 6.75, "500 K": 8.34, "600 K": 9.92}}, "thermopower": {"method": "The same Kubo–Greenwood sums, in r²SCAN without spin, by our plane-wave PAW DFT code.", "known_error": "It isn't converged in the mesh or the broadening, and halving or doubling that flipped its sign in about a third of 270 alloys. In three papers' nine glasses, eight of them based on Ca or Ga, its sign was right, and its root-mean-square error was 4 µV/K, against 6 for guessing zero. It didn't follow their changes with composition.", "at_300_k_microvolt_per_k": -0.4, "its_standard_error_over_the_cells": 3.0, "at_other_broadenings_microvolt_per_k": {"0.05 eV": 2.4, "0.2 eV": -0.9}}, "density_of_states": {"method": "Our sums over the same levels, in r²SCAN without spin, by our plane-wave PAW DFT code, each broadened by exp(−x²/s²) with s = 0.15 eV, and counting both spins.", "known_error": "It wasn't checked against measurements. A measured Sommerfeld coefficient is larger than the bare one, by the electrons' coupling to vibrations and spins.", "at_the_fermi_level_per_ev_and_atom": 0.41, "bare_sommerfeld_coefficient_mj_per_k2_and_mole_of_atoms": 0.97, "by_depth_below_the_fermi_level_per_ev_and_atom": {"0.5 eV": 0.4, "1 eV": 0.38, "1.5 eV": 0.42, "2 eV": 0.95, "2.5 eV": 2.46, "3 eV": 2.87, "3.5 eV": 2.8, "4 eV": 1.8, "4.5 eV": 0.69, "5 eV": 0.36, "5.5 eV": 0.25, "6 eV": 0.19, "6.5 eV": 0.12, "7 eV": 0.1, "7.5 eV": 0.04, "8 eV": 0.03}}, "thermodynamics": {"method": "Our harmonic sums over the modes of cells 1 and 2, in r²SCAN without spin, by our plane-wave PAW DFT code, at constant volume and with no part for electrons or spins.", "known_error": "They weren't checked against measurements. They leave out anharmonicity, expansion, the glass transition and the configurational entropy.", "heat_capacity_j_per_g_k": {"100 K": 0.318, "150 K": 0.39, "200 K": 0.427, "250 K": 0.448, "300 K": 0.461, "400 K": 0.476, "500 K": 0.485, "600 K": 0.489}, "vibrational_entropy_at_300_k_j_per_k_and_mole_of_atoms": 34.6, "zero_point_energy_mev_per_atom": 34.4}, "run_times": ["r²SCAN ground state and Kubo–Greenwood sums in our DFT code, 6 runs (100 atoms): 322 to 368 s each on 16 vCPUs (AMD EPYC).", "r²SCAN relaxation, perturbation theory and Allen–Feldman sums in our DFT code, 2 runs (100 atoms): 983 to 1,028 s each on 16 vCPUs (AMD EPYC)."]}